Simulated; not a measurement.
{"formula": "RhNb3(PO4)6", "space_group": "R3", "property": "electric field gradients and quadrupole couplings", "method": {"name": "r²SCAN", "program": "dft", "known_error": "In our tests on 74 crystals, 83 quadrupole couplings of various elements lay typically 10% from the measured ones, and within 25% four times in five, though small ones can be far off."}, "notes": ["The gradients are for atoms at rest. Vzz is the tensor's principal value of largest size. A coupling is the size of eQVzz/h, for the isotope's tabulated quadrupole moment Q (Stone, IAEA, INDC(NDS)-0833, 2021). A site's number counts its element's sites in the structure's order.", "The remaining notes are on the crystal's structure and ground state.", "In our tests on compounds of Rh, Ir, Pd, Pt or Au with oxygen or a halogen, the gap in r²SCAN was typically 30 to 50% narrower than HSE06's, which may itself be too wide."], "structure": {"cell": {"a": 8.567, "c": 22.302}, "sites": [["Rh", "3a", 0, 0, 0.0021], ["Nb", "3a", 0, 0, 0.217], ["Nb", "3a", 0, 0, 0.4987], ["Nb", "3a", 0, 0, 0.7131], ["P", "9b", 0.0056, 0.2798, 0.1044], ["P", "9b", 0.0082, 0.7183, 0.6076], ["O", "9b", 0.001, 0.8131, 0.2661], ["O", "9b", 0.0073, 0.8185, 0.5504], ["O", "9b", 0.0586, 0.2168, 0.7595], ["O", "9b", 0.0746, 0.2202, 0.0524], ["O", "9b", 0.1466, 0.4786, 0.1162], ["O", "9b", 0.1588, 0.4743, 0.8293], ["O", "9b", 0.1774, 0.7163, 0.3271], ["O", "9b", 0.1909, 0.7384, 0.6143]], "relaxed_in": "r²SCAN", "starting_structure": "a guess, made by putting other elements into another crystal's structure, and relaxing or resizing it with learned potentials"}, "values": {"sites": {"Rh": {"Vzz_1e21_V_per_m2": -0.133, "asymmetry": 0.0}, "Nb1": {"Vzz_1e21_V_per_m2": -0.3, "asymmetry": 0.0, "Vzz_axis": "along c", "isotope": "93Nb", "quadrupole_coupling_size_MHz": 2.33, "highest_NQR_line_MHz": 0.389}, "Nb2": {"Vzz_1e21_V_per_m2": 0.89, "asymmetry": 0.0, "Vzz_axis": "along c", "isotope": "93Nb", "quadrupole_coupling_size_MHz": 6.88, "highest_NQR_line_MHz": 1.15}, "Nb3": {"Vzz_1e21_V_per_m2": 3.5, "asymmetry": 0.0, "Vzz_axis": "along c", "isotope": "93Nb", "quadrupole_coupling_size_MHz": 27.1, "highest_NQR_line_MHz": 4.51}, "P1": {"Vzz_1e21_V_per_m2": -2.51, "asymmetry": 0.47}, "P2": {"Vzz_1e21_V_per_m2": -3.3, "asymmetry": 0.42}, "O1": {"Vzz_1e21_V_per_m2": 9.29, "asymmetry": 0.08, "isotope": "17O", "quadrupole_coupling_size_MHz": 5.75, "highest_NQR_line_MHz": 1.72}, "O2": {"Vzz_1e21_V_per_m2": 9.65, "asymmetry": 0.1, "isotope": "17O", "quadrupole_coupling_size_MHz": 5.97, "highest_NQR_line_MHz": 1.79}, "O3": {"Vzz_1e21_V_per_m2": 9.48, "asymmetry": 0.08, "isotope": "17O", "quadrupole_coupling_size_MHz": 5.87, "highest_NQR_line_MHz": 1.76}, "O4": {"Vzz_1e21_V_per_m2": 11.2, "asymmetry": 0.34, "isotope": "17O", "quadrupole_coupling_size_MHz": 6.92, "highest_NQR_line_MHz": 2.03}, "O5": {"Vzz_1e21_V_per_m2": 9.28, "asymmetry": 0.07, "isotope": "17O", "quadrupole_coupling_size_MHz": 5.75, "highest_NQR_line_MHz": 1.72}, "O6": {"Vzz_1e21_V_per_m2": 9.74, "asymmetry": 0.1, "isotope": "17O", "quadrupole_coupling_size_MHz": 6.03, "highest_NQR_line_MHz": 1.81}, "O7": {"Vzz_1e21_V_per_m2": 9.62, "asymmetry": 0.14, "isotope": "17O", "quadrupole_coupling_size_MHz": 5.96, "highest_NQR_line_MHz": 1.78}, "O8": {"Vzz_1e21_V_per_m2": 11.3, "asymmetry": 0.31, "isotope": "17O", "quadrupole_coupling_size_MHz": 6.99, "highest_NQR_line_MHz": 2.06}}}, "ground_state": {"method": "r²SCAN", "program": "dft", "energy_above_hull_meV_per_atom": 0, "magnetic_order": "none"}, "notes_on_the_results": {"notes": ["By Löwdin's projections, Nb1's d orbitals hold 2.88 electrons, and dxy + dx²−y² − (dxz + dyz)/2 − dz² is +0.01, with z along the axis of Vzz; Nb2's d orbitals hold 2.89 electrons, and dxy + dx²−y² − (dxz + dyz)/2 − dz² is +0.02, with z along the axis of Vzz; Nb3's d orbitals hold 2.88 electrons, and dxy + dx²−y² − (dxz + dyz)/2 − dz² is +0.01, with z along the axis of Vzz. These counts move charge from anions to cations, so they compare only between sites with like neighbours, and to about 0.03 electron. A positive imbalance makes Vzz more positive, but uneven p orbitals, which aren't counted, often outweigh it."]}, "run_times": {"this_property": ["r²SCAN single point with electric field gradients (34 atoms, 98 k-points): 22 s on 16 vCPUs (AMD EPYC).", "r²SCAN single point (34 atoms, 98 k-points): 28 s on 16 vCPUs (AMD EPYC).", "Together these used 13 vCPU-minutes."]}}